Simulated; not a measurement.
{"formula": "W5Mo", "space_group": "Cmmm", "property": "orbital make-up of the electronic states", "method": {"name": "r²SCAN, with Löwdin's projections of the states", "program": "our DFT code", "known_error": "In our tests on 61 crystals, our DFT code and VASP agreed within 0.05 eV on a centre and 1 point on a share nine times in ten, but another choice of orbitals often changes a share by 10 to 60% of itself, and typically moves a centre by 0.1 eV, or by 0.3 for an early metal's d and 0.7 for a metal's p."}, "notes": ["Our DFT code projects the states on free atoms' orbitals, made orthogonal by Löwdin's method, and our own script averages over energy, so counts and shares are approximate.", "A shell's centre is the mean energy of the middle 80% of its filled states, over all its element's atoms, and its marks are the means around their 10% and 90% points. Its count includes its share of the bonds, so a formally empty shell has one too.", "Energies are from the Fermi level, and states are counted down to −17 eV. A shell may have gaps between its marks, so its centre is a mean and needn't be a level. Weight in a distant band can pull a mark far out, and the centre too.", "Densities of states are of both spins, and are converged to about 5%, except beside narrow peaks and in dips. Those at the Fermi level are averaged over about 0.1 eV, so beside a steep edge they take in its tail.", "The rest of the states lies in shells that aren't named, such as most elements' outer s, or in no orbital, as between the atoms. Most metals' empty p shells aren't projected on, so their neighbours' counts and shares take in part of that weight.", "These states are calculated without spin–orbit coupling, which would split W 5d."], "structure": {"cell": {"a": 3.166, "b": 13.433, "c": 4.478}, "sites": [["W", "2a", 0, 0, 0], ["W", "4i", 0, 0.3335, 0], ["W", "4j", 0, 0.1666, 0.5], ["Mo", "2c", 0.5, 0, 0.5]], "relaxed_in": "r²SCAN", "starting_structure": "a calculated one from the Alexandria database"}, "values": {"filled_shells": {"W 5d": {"electrons_per_atom": 4.9, "centre_eV": -3.23, "lower_mark_eV": -5.4, "upper_mark_eV": -1.3}, "Mo 4d": {"electrons_per_atom": 5.2, "centre_eV": -3.13, "lower_mark_eV": -5.3, "upper_mark_eV": -1.3}}, "states_at_the_fermi_level_per_eV_per_atom": 0.39, "mean_states_per_eV_per_atom_in_ranges_from_the_fermi_level": {"−1.5 to 0 eV": 0.45, "−0.3 to 0 eV": 0.39, "0 to 0.3 eV": 0.48, "0 to 1.5 eV": 0.7}, "shares_at_the_fermi_level_percent": {"W 5d": 68, "Mo 4d": 17, "the rest": 15}, "states_at_the_fermi_level_per_eV_per_atom_of_its_element": {"W 5d": 0.32, "Mo 4d": 0.4}}, "ground_state": {"method": "r²SCAN", "program": "our DFT code", "energy_above_hull_meV_per_atom": 8, "magnetic_order": "none"}, "notes_on_the_results": {"notes": ["Within 1.5 eV of the Fermi level the density of states, per eV and atom and averaged over about 0.1 eV, is highest (0.97) at the upper end of that range. Within 1.5 eV of the Fermi level it is lowest (0.34) at −0.65 eV."]}, "run_times": {"this_property": ["Our DFT code, r²SCAN single point with density of states (6 atoms, 1,152 k-points, 6,615-point k-mesh for the density of states): 27 s on 16 vCPUs (Intel Xeon)."]}}